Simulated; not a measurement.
{"formula": "CrTi3Te6", "space_group": "R-3", "property": "relaxed structure and formation energy", "method": {"name": "r²SCAN", "program": "dft", "known_error": "On magnetic metals in our tests, it missed measured formation enthalpies by 0.08 eV per atom and volumes by 2% on average. Its competing phases and elements may have used any of our builds. Put on one zero, their energies agreed within 0.13 meV per atom in nine of ten, but about one magnetic run in fifty ended in another state."}, "notes": ["A learned potential took the relaxation's first steps, and DFT finished it. No distortion of lower symmetry was looked for, except any that an order of spins or orbitals brings, so the crystal may be unstable against one.", "The values with spin–orbit coupling rest on a further run, with no atom moved and the spins started along c. All the others leave it out.", "The hull is built from a list of measured and predicted phases of these elements, in the same method. Most of those were relaxed by a learned potential and then loosely by DFT, which in a few left the potential's cell as it was.", "In our tests the cohesive energies of 22 transition metals missed by 0.4 eV per atom on average, and a compound carries its elements' errors in proportion.", "The states at the Fermi level are averaged over about 0.1 eV.", "A label such as Ti1 counts that element's sites, in the structure's order.", "Our list of phases has no other structure of this formula, so none was compared.", "r²SCAN can give a metal moments that are too large, or that the real one lacks, and can choose the wrong order."], "caution": "Some of these results are doubtful; see the notes after them.", "values": {"formation_energy_eV_per_atom": -0.758, "energy_above_hull_meV_per_atom": 12, "cohesive_energy_eV_per_atom": 3.87, "band_gap_eV": 0.0, "states_at_fermi_level_per_eV_per_atom": 0.57, "unenhanced_sommerfeld_coefficient_mJ_per_K2_per_mol_of_atoms": 1.35, "density_g_per_cm3": 6.09, "volume_Å3_per_atom": 26.2, "magnetic_order": "ferromagnetic", "kind_of_order_is_decided_in_this_method": true, "net_moment_μB_per_formula_unit": 6.01, "formation_energy_with_spin_orbit_eV_per_atom": -0.752, "band_gap_with_spin_orbit_eV": 0.0, "states_at_fermi_level_with_spin_orbit_per_eV_per_atom": 0.59, "dimensions_of_bonding": 3, "is_polar": false, "nearest_neighbours_Å": {"Ti–Te": 2.79, "Cr–Te": 2.8}, "neighbours": {"Cr": "6 Te at 2.80 Å [CrTe₆ octahedron]", "Ti1": "6 Te at 2.79 Å [TiTe₆ octahedron]", "Ti2": "6 Te (3 at 2.80 and 3 at 2.82 Å) [TiTe₆ octahedron]", "Te": "3 Ti (1 at 2.79, 1 at 2.80 and 1 at 2.82 Å) and 1 Cr at 2.80 Å"}, "shortest_distances_of_other_pairs_Å": {"Cr–Ti": 3.31, "Ti–Ti": 3.9}, "lowest_mixture_of_other_formulas": [{"formula": "Ti5Te8", "space_group": "C2/m", "share_of_atoms": 0.65, "formation_energy_eV_per_atom": -0.856, "structure_is_from": "the Materials Project"}, {"formula": "Cr2TiTe4", "space_group": "C2/m", "share_of_atoms": 0.35, "formation_energy_eV_per_atom": -0.611, "structure_is_from": "the Materials Project"}], "energy_above_that_mixture_meV_per_atom": 12}, "structure": {"cell": {"a": 6.753, "c": 19.907}, "sites": [["Cr", "3a", 0, 0, 0], ["Ti", "3b", 0, 0, 0.5], ["Ti", "6c", 0, 0, 0.1663], ["Te", "18f", -0.0008, 0.3359, 0.9175]], "relaxed_in": "r²SCAN", "before_relaxation": {"source": "a calculated one from the Open Quantum Materials Database", "space_group": "R-3", "cell": {"a": 6.645, "c": 19.361}, "sites": [["Cr", "3a", 0, 0, 0], ["Ti", "3b", 0, 0, 0.5], ["Ti", "6c", 0, 0, 0.1637], ["Te", "18f", 0.0018, 0.3422, 0.9207]]}}, "notes_on_the_results": {"notes": ["Through its 6 Te, Cr shares faces with 2 Ti, and corners with 12 Ti. Through its 6 Te, Ti1 shares edges with 6 Ti, and corners with 6 Cr. Through its 6 Te, Ti2 shares a face with 1 Cr, edges with 6 Ti, and corners with 3 Cr.", "The formation energy is relative to antiferromagnetic bcc Cr, ω-Ti (lower in r²SCAN than its usual form) and trigonal Te.", "The relaxed crystal is itself among the listed phases, one from OQMD.", "The Cr and Ti ions lie on a symmetry axis and, by a rough count from the net moment, may have their d level partly filled. Uniform strains that split it led to no clearly lower state, but no run started from a Jahn–Teller distortion that alternates from ion to ion. So r²SCAN could have missed a gap that needs such a distortion, or an order of the orbitals or charges."]}, "run_times": {"relaxation_and_ground_state": ["The learned potential PET-OMat, first guess at the structure, which DFT may not use (10 atoms): 11 s on 4 vCPUs (AMD EPYC).", "r²SCAN single point, 2 runs (10 atoms, spin-polarised): 13 s (50 k-points) and 20 s (81 k-points, light settings) on 4 vCPUs (AMD EPYC).", "r²SCAN single point, 17 runs (spin-polarised): from 9 s (10 atoms, 196 k-points, light settings) to 1.7 min (40 atoms, 128 k-points) on 16 vCPUs (AMD EPYC), summing to 9.2 min.", "r²SCAN relaxation, 3 runs (spin-polarised): from 29 s (10 atoms, 196 k-points, 7 steps) to 93 s (40 atoms, 49 k-points, 4 steps) on 16 vCPUs (AMD EPYC), summing to 2.6 min.", "r²SCAN single point with band energies, 2 runs (10 atoms, 8×8×8 k-mesh, spin-polarised): 43 s (bands at 138 k-points) and 46 s (bands at 25 k-points) on 16 vCPUs (AMD EPYC).", "r²SCAN single point with density of states (10 atoms, 81 k-points, 648-point k-mesh for the density of states, spin-polarised): 24 s on 16 vCPUs (AMD EPYC).", "r²SCAN+SOC single point with density of states (10 atoms, 81 k-points, 648-point k-mesh for the density of states): 63 s on 16 vCPUs (AMD EPYC).", "Together these used 4.0 vCPU-hours."]}}